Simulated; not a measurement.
{"formula": "SrCu5Zn7", "space_group": "Imm2", "property": "optical response and colour of a metal", "method": {"name": "r²SCAN", "program": "dft", "known_error": "In our tests on 21 metals, its reflectance near 633 nm missed the measured one by 4 percentage points in the median, but by 19 to 28 in copper, TiN and AuAl₂, and in an earlier test by 38 in VN."}, "notes": ["The spectrum is that of independent particles, without local fields or spin–orbit coupling. The free electrons' damping isn't calculated, but taken as 0.1 eV. The transitions between bands are smeared by 0.1 eV, and their lifetimes, which would smooth peaks and dips, are left out.", "A reflectance is a flat surface's at normal incidence, and the colour is that of its mirror reflection in daylight. They and ε are means over polarisations. The film is free-standing and has that mean ε, and the sunlight is AM1.5G. The sphere is far smaller than the wavelength, and a value for a range is a mean over photon energy.", "r²SCAN puts the filled d bands of Cu too high, so any transitions from them begin too low, in a true metal by some tenths of an eV.", "The lowest plasmon is taken as the first energy at which ε₁ rises through zero with an ε₂ under 2, or under 5 if that zero is sharp. The strongest peak of energy loss can lie far higher. Over 8 eV ε₁ often grazes zero, so the plasmon can be many eV wide, and another zero could have counted. Its energy hasn't been tested against measurement."], "structure": {"cell": {"a": 4.881, "b": 8.882, "c": 8.816}, "sites": [["Sr", "2a", 0, 0, 0], ["Cu", "2b", 0, 0.5, 0.2684], ["Cu", "8e", 0.25, 0.2499, 0.2556], ["Zn", "2a", 0, 0, 0.3559], ["Zn", "2a", 0, 0, 0.6527], ["Zn", "2b", 0, 0.5, 0.7397], ["Zn", "4d", 0, 0.2713, 0.5038], ["Zn", "4d", 0, 0.3535, 0.011]], "relaxed_in": "r²SCAN", "starting_structure": "a calculated one from the Alexandria database"}, "values": {"unscreened_plasma_energy_of_free_electrons_eV": 5.3, "least_unscreened_plasma_energy_over_polarisations_eV": 5.19, "polarisation_of_plasmon_and_onset": "none, as they are those of the mean ε", "lowest_plasmon_eV": 11.74, "interband_onset_eV": null, "reflectance_percent": {"450 nm": 64, "550 nm": 71, "633 nm": 76, "650 nm": 77}, "permittivity_at_633_nm": {"ε1": -17, "ε2": 13}, "interband_ε2": {"0.5 eV": 140, "0.75 eV": 83, "1 eV": 56, "1.25 eV": 31, "1.5 eV": 18, "2 eV": 12, "3 eV": 8.7, "5 eV": 4.7}, "plasmonic_quality_−ε1/ε2_at_633_nm": 1.3, "colour_CIELAB": {"L*": 88, "a*": 0, "b*": 6, "C*": 6}, "sunlight_absorbed_by_an_opaque_piece_percent": 22, "daylight_through_a_10_nm_film_percent": 29, "width_of_hyperbolic_range_eV": 0.0, "absorption_of_a_small_sphere_in_water_um2_per_um3": {"400 to 700 nm": 19, "700 to 1350 nm": 2.3}, "mean_interband_ε2_from_800_to_2500_nm": 59}, "ground_state": {"method": "r²SCAN", "program": "dft", "energy_above_hull_meV_per_atom": 50, "magnetic_order": "none"}, "notes_on_the_results": {"notes": ["The free electrons' plasma energy is 5.30 eV (5.2 along a, 5.2 along b and 5.5 along c). With the transitions between bands, the lowest plasmon lies at 11.74 eV, where the mean ε₁ rises through zero and ε₂, with the free electrons' part, is 1.2.", "The mean ε₂ of the transitions between bands is already over 1 at 0.3 eV, the lowest energy that is looked at, so no onset is given. A clear window, in which it stays under 1 just above the plasmon, is looked for only where the plasmon lies under 5 eV.", "At 633 nm, by axis, ε is −21 + 14i along a, −12 + 13i along b and −17 + 12i along c. Depending on the polarisation, it reflects 80% along a, 69% along b and 78% along c, a contrast of 11 points.", "The absorption of a small sphere of it in water has no strong, clear peak between 0.5 and 5 eV, but rises to 115 μm² per μm³ by 5 eV. The sphere's plasmon needs ε₁ near −3.5 and a small ε₂."]}, "run_times": {"this_property": ["r²SCAN single point with independent-particle optics (13 atoms, 320 k-points, 80-point k-mesh for the optics, 160 bands, k·p interpolation between the k-points): 2.6 min on 4 vCPUs (AMD EPYC)."]}}